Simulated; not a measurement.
{"formula": "Ga4SbAs3", "space_group": "P-43m", "property": "pair of antisites", "of": {"defect": "As and Sb on each other's sites", "charge": 0}, "method": {"name": "r²SCAN+rVV10 supercell, relaxed in a fixed cell", "program": "dft", "known_error": "It wasn't checked against measurement; in seven tests a larger cell changed it by up to 0.34 eV, and may change it by more where the two atoms aren't neighbours or leave their sites."}, "notes": ["Two nearby atoms of unlike elements, from among As, Ga and Sb, were exchanged in a supercell of 64 atoms that repeats every 11.5 Å, and all atoms were relaxed in the fixed cell.", "Only the neutral defect was calculated, though in a crystal with a gap a charged one may cost less.", "The values leave out spin–orbit coupling.", "The remaining notes are on the crystal's structure and ground state.", "With spin–orbit coupling a gap in r²SCAN+rVV10 is usually too narrow, so it needn't be nearer the real one than the gap without."], "caution": "Some of these results are doubtful; see the notes after them.", "structure": {"cell": {"a": 5.764}, "sites": [["Ga", "4e", 0.2584, 0.2584, 0.2584], ["Sb", "1a", 0, 0, 0], ["As", "3c", 0, 0.5, 0.5]], "relaxed_in": "r²SCAN+rVV10", "starting_structure": "an ordered model of a disordered alloy, made by putting other elements into a structure from the Materials Project or the Crystallography Open Database and relaxing it with the learned potential PET-OMat"}, "values": {"energy_to_exchange_two_nearby_atoms_eV": -0.17}, "ground_state": {"method": "r²SCAN+rVV10", "program": "dft", "energy_above_hull_meV_per_atom": 29, "magnetic_order": "none"}, "notes_on_the_results": {"notes": ["The cheapest pair is As–Sb (4.08 Å), whose exchange takes −0.17 eV. Since that is below zero, the crystal is lower with some atoms exchanged than in this order.", "The mean distance to the atoms that were nearest to each site goes from 2.47 to 2.61 Å with Sb on As's site (4 Ga) and from 2.58 to 2.45 Å with As on Sb's site (4 Ga).", "The crystal's gap in r²SCAN+rVV10 is 0.46 eV, and the swap leaves no level deep in it, and no free electrons or holes.", "A learned potential (PET-OMat) gave DFT its first guess, and found no other low minimum by pushing the atoms around this pair, leaving aside any in which it goes back. Further pairs were relaxed only with that potential, which puts Ga–Sb (2.58 Å) and As–Ga (2.47 Å) higher, though it can misrank them.", "The remaining notes are on the crystal's structure and ground state.", "In r²SCAN+rVV10, a gap as narrow as this crystal's is often half the real one, or less."]}, "run_times": {"this_property": ["The learned potential PET-OMat, relaxations of a supercell with an antisite pair (64 atoms, 3 defect positions): 34 s on 16 vCPUs (AMD EPYC).", "r²SCAN+rVV10 relaxation in a fixed cell, 2 runs (64 atoms, 2×2×2 k-mesh, 4 steps): 42 s each on 16 vCPUs (AMD EPYC).", "r²SCAN+rVV10 single point, 3 runs (64 atoms): from 50 s (2×2×2 k-mesh, spin-polarised) to 1.8 min (32 k-points) on 16 vCPUs (AMD EPYC), summing to 3.6 min.", "r²SCAN+rVV10 single point (8 atoms, 4×4×4 k-mesh): 8 s on 4 vCPUs (AMD EPYC).", "Together these used 90 vCPU-minutes.", "Its runs, timed or not, include those on the perfect crystal."]}}